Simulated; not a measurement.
{"material": "amorphous Al₂O₃", "defect": "Bi in place of Al", "method": "These results are calculated by density functional theory, in the hybrid HSE06 unless a key names another functional. The film is modelled by 6 periodic cells, with no surface, which were chosen from 8 for a low energy and a wide gap. First the learned potential PET-MAD-S 1.6 quenched them from the melt at about 60 K/ps, with springs to keep hot anions from pairing. r²SCAN then aged each by keeping whichever of over 100 local disturbances lowered it, and r²SCAN+rVV10 relaxed it to zero stress. Plain r²SCAN then relaxed its atoms once more. Each site is a random Al atom of a cell. The film only relaxes about the defect, and isn't melted or annealed with it, so an impurity that was there during growth may be bonded otherwise. Our plane-wave PAW DFT code relaxed each charge at fixed volume and spin, first in r²SCAN (500 eV) from distorted starts and from the neighbouring charges' structures, and then in HSE06 (450 eV) from the best of those, at the k-point (¼, ¼, ¼), with Γ too for the band edges. Spin–orbit coupling and zero-point motion are left out. Charged cells have Kumagai and Oba's correction, and vertical levels that of Gake et al., both in our own code, with the film's dielectric constants from perturbation theory in r²SCAN, at Γ in one to three of its cells.", "known_error": "In our tests, mostly on vacancies, H and main-group guests in oxides and nitrides, a site's thermodynamic level in HSE06 moved by 0.05 eV in VASP at the same structures (root mean square), by 0.2 in a cell four times as large, and by 0.2 with 60% more starts, which moved a mean of six sites by 0.1. Most hardly moved, and a few by 1 eV or more. Those starts moved HSE06's vertical levels by 0.4 eV, and formation energies in both HSE06 and r²SCAN by 0.2, apart from two sites in Si₃N₄. Where we compared them, HSE06's gaps of such cells lay from about 1.5 eV under measured ones (SiO₂ and AlN) to about 1 over (Nb₂O₅), so whether a level near an edge is in a real film's gap isn't settled.", "check_against_measurements": "In HSE06, eleven vertical levels in amorphous oxides were 0.9 eV from measured absorption, photoemission and detrapping energies (root mean square), which misses our bar of 0.6, though an absorption also has the attraction that these leave out. The error in a change was 1.2 eV, against 2.1 for predicting none. HSE06's thermodynamic levels in two silicate glasses failed against redox potentials in melts: under 80% of pairs were in order, and changes were worse than predicting none. A melt compensates each charge and these cells don't, and the errors follow the defect's charge, by about 1 eV for each unit.", "definitions": "A level is the Fermi level at which two relaxed charges are equal in energy, whatever barrier lies between them. A vertical level keeps the atoms of its first charge, and has no attraction between electron and hole. Each method's edges are its own highest filled and lowest empty levels of the same cell with nothing added. They can be tail states, and they and the film's own traps can lie on the miscoordinated atoms that a fast quench leaves. U is the level at which a charge gains an electron less that at which it loses one. It is given only at sites where every carrier is on or beside the defect, and the spin on the Bi changes in both steps with no bond between anions made or broken, so its mean needn't be the difference of the mean levels. A carrier counts as spread if under about half of it lies in a sphere of 15 atoms' volume. So small a cell can't hold a shallow, hydrogen-like state. A state with no unpaired electron is spin-restricted. Each method has its own state of each charge, which is the lowest that it found, except that one with a spread carrier has to be 0.7 eV lower to count, and one with a carrier trapped elsewhere 0.5 eV. Charges that weren't tried can be lower, as the film itself can trap further carriers. A bond is any contact within 0.45 Å of the covalent radii's sum that no third atom bridges at over 80°. Formation energies have the Fermi level at the method's own valence edge, and exchange atoms with rhombohedral Bi and fcc Al. They leave out what the glass itself gained, where undoing the defect shows a gain. If the Bi held all the change, its formal valence would be the charge plus 3. An atom's spin or share is that in its Voronoi cell.", "charges_tried": ["+2", "+1", "0", "−1"], "site": "5 of 6", "place_angstrom": [9.18, 9.46, 0.87], "bonds_of_the_Al_that_was_there_in_r2scan": "O at 1.74, O at 1.75, O at 1.76, O at 1.82 Å", "the_host_cells_atoms_by_number_of_bonds_in_r2scan": {"Al": {"4": 24, "5": 18, "6": 2}, "O": {"2": 4, "3": 58, "4": 4}}, "structure_before_relaxing_made_from_the_r2scan_host": {"lattice_angstrom": [[10.76, 0.053, -0.124], [0.053, 10.451, 0.085], [-0.123, 0.085, 10.452]], "positions_angstrom": {"Al1": [5.57, 2.21, 2.63], "Al2": [6.56, 7.58, 10.44], "Al3": [8.26, 2.24, 7.97], "Al4": [1.29, 0.27, 4.81], "Al5": [3.82, 8.8, 1.04], "Al6": [1.55, 2.89, 6.32], "Al7": [4.74, 8.93, 8.48], "Al8": [1.46, 7.59, 5.53], "Al9": [5.71, 5.03, 8.74], "Al10": [4.79, 2.95, 6.31], "Al11": [0.52, 2.79, 3.82], "Al12": [7.01, 4.79, 1.19], "Al13": [9.42, 7.19, 7.05], "Al14": [5.37, 8.27, 4.06], "Al15": [2.75, 3.85, 2.06], "Al16": [10.48, 10.25, 8.64], "Al17": [10.44, 5.08, 5.86], "Al18": [2.83, 6.94, 2.74], "Al19": [4.54, 10.47, 5.92], "Al20": [7.46, 10.22, 8.78], "Al21": [10.41, 4.63, 1.31], "Al22": [8.62, 9.51, 6.16], "Al23": [3.4, 6.16, 10.21], "Al24": [3.14, 4.82, 4.74], "Al25": [3.12, 3.59, 9.37], "Al26": [5.78, 2.25, 10.0], "Al27": [2.93, 1.21, 8.31], "Al28": [8.92, 5.18, 9.27], "Al29": [6.13, 7.31, 6.44], "Al30": [8.54, 0.95, 3.16], "Al31": [6.01, 5.14, 3.85], "Al32": [3.06, 6.56, 7.48], "Al33": [6.32, 10.14, 1.97], "Al34": [1.05, 0.19, 1.58], "Al35": [1.97, 8.87, 8.66], "Al36": [7.49, 4.44, 6.65], "Al37": [0.41, 7.01, 9.93], "Al38": [7.26, 1.35, 5.45], "Al39": [3.32, 0.72, 3.01], "Al40": [8.61, 3.69, 3.66], "Al41": [7.81, 7.52, 2.64], "Al42": [0.09, 2.44, 9.64], "Al43": [0.0, 8.19, 3.4], "O44": [5.49, 1.46, 5.67], "O45": [1.37, 1.04, 3.14], "O46": [6.76, 8.82, 3.2], "O47": [6.01, 1.39, 1.1], "O48": [0.59, 1.65, 5.54], "O49": [2.71, 6.13, 5.79], "O50": [1.42, 7.17, 3.69], "O51": [3.29, 5.27, 3.04], "O52": [8.05, 2.66, 6.27], "O53": [7.42, 4.56, 4.71], "O54": [8.45, 0.11, 4.7], "O55": [7.04, 1.45, 9.08], "O56": [8.14, 3.91, 8.41], "O57": [0.55, 8.76, 9.71], "O58": [2.18, 8.19, 7.05], "O59": [5.66, 6.67, 4.78], "O60": [8.12, 8.06, 0.96], "O61": [2.06, 6.72, 9.09], "O62": [5.58, 8.93, 0.88], "O63": [3.78, 5.03, 8.49], "O64": [10.69, 9.37, 1.88], "O65": [9.83, 6.63, 8.74], "O66": [9.94, 9.14, 7.24], "O67": [5.09, 0.41, 3.1], "O68": [5.96, 3.98, 10.24], "O69": [1.73, 2.61, 9.02], "O70": [7.2, 2.04, 3.66], "O71": [0.63, 9.15, 4.82], "O72": [3.06, 0.19, 4.79], "O73": [4.6, 7.49, 7.51], "O74": [3.69, 2.42, 2.53], "O75": [8.96, 9.92, 9.63], "O76": [0.31, 1.04, 0.32], "O77": [3.44, 9.02, 9.66], "O78": [9.87, 1.58, 8.32], "O79": [6.56, 5.89, 7.41], "O80": [1.49, 0.12, 8.21], "O81": [6.68, 6.2, 2.35], "O82": [2.82, 10.17, 1.64], "O83": [3.09, 4.43, 0.42], "O84": [3.17, 2.38, 6.88], "O85": [5.46, 9.03, 5.64], "O86": [3.96, 8.22, 3.06], "O87": [7.87, 7.94, 6.38], "O88": [8.11, 0.08, 1.75], "O89": [8.69, 4.37, 1.95], "O90": [10.12, 4.03, 10.1], "O91": [0.2, 6.18, 1.0], "O92": [7.58, 5.92, 10.23], "O93": [5.14, 6.53, 10.01], "O94": [4.21, 10.43, 7.67], "O95": [2.98, 7.2, 1.03], "O96": [8.94, 5.47, 6.64], "O97": [10.19, 4.22, 4.36], "O98": [4.72, 4.14, 5.0], "O99": [0.75, 4.2, 7.04], "O100": [7.59, 0.22, 7.0], "O101": [0.03, 6.78, 6.06], "O102": [9.26, 7.51, 3.5], "O103": [5.93, 3.94, 2.46], "O104": [5.82, 3.59, 7.51], "O105": [4.11, 2.1, 9.4], "O106": [0.99, 3.67, 2.22], "O107": [6.44, 8.82, 8.99], "O108": [2.01, 3.51, 4.68], "O109": [9.7, 2.19, 3.15], "Bi110": [9.18, 9.46, 0.87]}}, "gap_in_hse06_ev": 5.31, "gap_in_r2scan_ev": 4.22, "levels": [{"charges": "+2/+1", "above_valence_edge_in_hse06_ev": 1.34, "below_conduction_edge_in_hse06_ev": 3.97, "above_valence_edge_in_r2scan_ev": 0.44}, {"charges": "+1/0", "above_valence_edge_in_hse06_ev": 0.99, "below_conduction_edge_in_hse06_ev": 4.33, "above_valence_edge_in_r2scan_ev": 0.36}, {"charges": "0/−1", "above_valence_edge_in_hse06_ev": 4.46, "below_conduction_edge_in_hse06_ev": 0.85, "above_valence_edge_in_r2scan_ev": 3.62}, {"charges": "+2/0", "above_valence_edge_in_hse06_ev": 1.16, "below_conduction_edge_in_hse06_ev": 4.15, "above_valence_edge_in_r2scan_ev": 0.4}], "vertical_levels": [{"from_charge": "+2", "to_charge": "+1", "above_valence_edge_in_hse06_ev": 2.84, "below_conduction_edge_in_hse06_ev": 2.47}, {"from_charge": "+1", "to_charge": "+2", "above_valence_edge_in_hse06_ev": -0.06, "below_conduction_edge_in_hse06_ev": 5.37, "notes_on_hse06": ["Here it lies within the valence band."]}, {"from_charge": "+1", "to_charge": "0", "above_valence_edge_in_hse06_ev": 2.74, "below_conduction_edge_in_hse06_ev": 2.58}, {"from_charge": "0", "to_charge": "−1", "above_valence_edge_in_hse06_ev": 6.05, "below_conduction_edge_in_hse06_ev": -0.74, "notes_on_hse06": ["Here it lies within the conduction band."]}, {"from_charge": "−1", "to_charge": "0", "above_valence_edge_in_hse06_ev": 2.85, "below_conduction_edge_in_hse06_ev": 2.47}], "u_by_charge_in_hse06_ev": {"+1": -0.35, "0": 3.47}, "states_in_hse06": [{"charge": "+2", "unpaired_electrons": 0, "lowest_of_the_charges_tried_at_fermi_levels": "below 1.16 eV", "formation_energy_in_r2scan_ev": 5.55, "correction_included_in_hse06_ev": 1.1, "bonds_of_the_added_Bi": "O at 1.95, O at 2.02, O at 2.08, O at 2.14, O at 2.14, O at 2.26 Å", "other_minima": [{"uncorrected_energy_over_this_in_hse06_ev": 1.08, "unpaired_electrons": 2, "carriers": "some trapped elsewhere in the film"}], "unpaired_electrons_tried_in_either_method": [0, 2], "starts": {"HSE06": 2, "r²SCAN": 17}, "largest_force_ev_per_angstrom": 0.017, "relaxed_positions_of_atoms_that_moved_over_0.15_angstrom": {"Al6": [1.49, 2.76, 6.52], "Al9": [6.15, 5.02, 8.88], "Al10": [4.75, 2.91, 6.62], "Al11": [0.53, 2.92, 3.7], "Al13": [9.51, 7.33, 7.02], "Al16": [10.66, 10.76, 7.46], "Al20": [7.3, 10.18, 8.58], "Al22": [8.38, 9.43, 5.94], "Al24": [3.02, 4.69, 4.86], "Al26": [5.72, 2.35, 9.85], "Al27": [2.94, 1.05, 8.45], "Al28": [9.0, 5.25, 8.9], "Al31": [5.86, 4.97, 4.2], "Al33": [6.35, 10.23, 1.82], "Al34": [1.16, 0.36, 1.74], "Al35": [1.82, 8.77, 8.84], "Al36": [7.62, 4.5, 6.54], "Al37": [0.41, 6.94, 10.07], "Al39": [3.5, 0.76, 3.07], "Al41": [7.92, 7.66, 2.39], "O45": [1.38, 1.19, 3.31], "O46": [6.83, 8.87, 3.04], "O48": [0.63, 1.21, 6.1], "O51": [3.26, 5.18, 3.17], "O52": [7.88, 2.69, 6.28], "O54": [8.34, 0.15, 4.57], "O56": [7.92, 3.93, 8.39], "O57": [0.5, 8.71, 10.13], "O58": [2.03, 8.12, 7.16], "O60": [8.34, 8.15, 0.7], "O61": [2.0, 6.85, 9.22], "O63": [3.41, 5.04, 8.46], "O64": [10.89, 9.5, 2.09], "O65": [9.97, 6.77, 8.69], "O66": [9.93, 9.26, 6.8], "O67": [5.25, 0.5, 3.08], "O68": [6.1, 4.0, 10.43], "O69": [1.64, 2.51, 9.09], "O70": [7.26, 2.18, 3.6], "O71": [0.8, 9.12, 4.8], "O75": [8.99, 9.93, 9.0], "O76": [0.12, 1.02, 0.47], "O78": [9.82, 1.75, 8.18], "O79": [6.38, 5.63, 7.14], "O81": [6.8, 6.51, 1.67], "O82": [2.88, 10.27, 1.73], "O84": [3.12, 2.3, 7.05], "O88": [8.2, 0.18, 1.58], "O92": [7.56, 6.01, 9.71], "O93": [5.12, 6.48, 9.83], "O95": [3.13, 7.1, 1.08], "O96": [9.06, 5.46, 6.9], "O98": [4.65, 4.11, 5.29], "O99": [0.65, 4.1, 7.1], "O100": [7.45, 0.18, 6.82], "O103": [5.92, 4.13, 2.63], "O104": [5.49, 3.37, 8.11], "O105": [3.97, 1.98, 9.6], "O108": [1.9, 3.33, 4.83], "Bi110": [9.67, 9.65, 0.41]}}, {"charge": "+1", "unpaired_electrons": 1, "carriers": "on or beside the defect", "formation_energy_in_r2scan_ev": 5.99, "correction_included_in_hse06_ev": 0.35, "bonds_of_the_added_Bi": "O at 2.07, O at 2.09, O at 2.20, O at 2.23, O at 2.25, O at 2.51 Å", "atoms_with_most_spin": [{"atom": "O75", "spin": 0.25, "from_the_added_atom_angstrom": 2.1, "bonds": "Al at 1.76, Bi at 2.07, Al at 2.13 Å"}, {"atom": "Bi110", "spin": 0.22}, {"atom": "O64", "spin": 0.13, "from_the_added_atom_angstrom": 2.2, "bonds": "Al at 1.76, Al at 1.76, Bi at 2.20 Å"}], "unpaired_electrons_tried_in_either_method": [1], "starts": {"HSE06": 1, "r²SCAN": 19}, "largest_force_ev_per_angstrom": 0.015, "relaxed_positions_of_atoms_that_moved_over_0.15_angstrom": {"Al1": [5.63, 2.32, 2.53], "Al4": [1.42, 0.27, 4.89], "Al6": [1.46, 2.76, 6.62], "Al9": [6.13, 5.0, 8.89], "Al10": [4.76, 2.89, 6.59], "Al11": [0.53, 2.93, 3.72], "Al13": [9.5, 7.34, 7.01], "Al16": [10.58, 10.71, 7.53], "Al20": [7.35, 10.14, 8.5], "Al22": [8.37, 9.4, 5.85], "Al24": [3.02, 4.68, 4.87], "Al26": [5.71, 2.31, 9.82], "Al27": [2.94, 1.05, 8.38], "Al28": [9.0, 5.26, 8.93], "Al31": [5.86, 4.96, 4.17], "Al33": [6.35, 10.24, 1.85], "Al34": [1.19, 0.4, 1.75], "Al35": [1.84, 8.77, 8.84], "Al36": [7.62, 4.5, 6.54], "Al39": [3.5, 0.78, 3.1], "Al41": [7.93, 7.71, 2.39], "O45": [1.4, 1.22, 3.34], "O48": [0.61, 1.21, 6.15], "O51": [3.26, 5.18, 3.18], "O52": [7.89, 2.69, 6.31], "O54": [8.36, 0.18, 4.55], "O56": [7.92, 3.95, 8.41], "O57": [0.55, 8.69, 10.09], "O58": [2.05, 8.11, 7.17], "O60": [8.28, 8.17, 0.69], "O63": [3.49, 5.02, 8.44], "O64": [10.96, 9.55, 2.11], "O65": [9.94, 6.79, 8.69], "O66": [9.93, 9.23, 6.69], "O67": [5.25, 0.53, 3.1], "O68": [6.06, 3.97, 10.41], "O69": [1.65, 2.57, 8.89], "O70": [7.26, 2.21, 3.61], "O71": [0.87, 9.13, 4.81], "O75": [9.07, 9.89, 8.79], "O76": [0.32, 1.23, 0.5], "O78": [9.83, 1.78, 8.22], "O79": [6.38, 5.63, 7.17], "O81": [6.79, 6.51, 1.74], "O82": [2.92, 10.29, 1.75], "O84": [3.14, 2.27, 6.98], "O88": [8.1, 0.2, 1.64], "O92": [7.55, 5.95, 9.82], "O93": [5.13, 6.48, 9.87], "O95": [3.12, 7.09, 1.08], "O96": [9.04, 5.47, 6.89], "O98": [4.65, 4.11, 5.27], "O100": [7.39, 0.13, 6.74], "O102": [9.28, 7.71, 3.42], "O103": [5.94, 4.13, 2.59], "O104": [5.52, 3.32, 8.08], "O105": [3.94, 1.96, 9.57], "O108": [1.87, 3.35, 4.88], "Bi110": [9.65, 9.7, 0.35]}}, {"charge": "0", "unpaired_electrons": 0, "carriers": "on or beside the defect", "lowest_of_the_charges_tried_at_fermi_levels": "above 1.16 eV and below 4.46 eV", "formation_energy_in_r2scan_ev": 6.35, "bonds_of_the_added_Bi": "O at 2.12, O at 2.12, O at 2.15, O at 2.45 Å", "other_minima": [{"uncorrected_energy_over_this_in_hse06_ev": 0.11, "unpaired_electrons": 0}], "unpaired_electrons_tried_in_either_method": [0, 2], "starts": {"HSE06": 2, "r²SCAN": 35}, "largest_force_ev_per_angstrom": 0.019, "relaxed_positions_of_atoms_that_moved_over_0.15_angstrom": {"Al2": [5.86, 8.07, 10.4], "Al3": [8.15, 2.08, 7.94], "Al4": [1.35, 0.24, 5.73], "Al5": [3.38, 9.18, 0.76], "Al6": [1.62, 3.02, 6.43], "Al7": [4.64, 8.91, 7.48], "Al8": [1.88, 7.68, 5.31], "Al9": [6.63, 4.56, 8.86], "Al10": [4.86, 3.08, 6.57], "Al13": [9.56, 7.25, 6.89], "Al14": [5.13, 8.2, 4.33], "Al16": [10.23, 10.12, 8.33], "Al17": [10.73, 5.22, 5.74], "Al18": [2.64, 7.04, 2.74], "Al19": [4.57, 10.81, 5.69], "Al20": [7.15, 10.22, 8.73], "Al22": [8.28, 9.47, 6.15], "Al25": [3.01, 3.52, 9.29], "Al27": [2.96, 1.03, 8.48], "Al28": [9.22, 5.08, 9.22], "Al29": [6.32, 6.82, 6.5], "Al30": [8.78, 0.71, 3.09], "Al32": [3.21, 6.44, 7.48], "Al33": [6.09, 10.21, 2.09], "Al34": [0.85, 0.47, 1.94], "Al35": [1.93, 8.92, 8.46], "Al36": [7.96, 4.36, 6.38], "Al37": [0.45, 7.05, 9.74], "Al38": [7.27, 1.44, 5.25], "Al39": [3.16, 0.95, 3.16], "Al40": [8.71, 3.6, 3.55], "Al41": [7.51, 7.61, 2.62], "Al42": [0.03, 2.21, 9.71], "Al43": [-0.13, 8.46, 3.81], "O44": [5.56, 1.73, 5.63], "O45": [1.48, 1.52, 3.13], "O46": [6.31, 8.76, 3.2], "O47": [5.85, 1.36, 1.17], "O48": [0.61, 1.8, 5.64], "O50": [1.11, 7.25, 3.52], "O53": [7.56, 4.46, 4.63], "O54": [8.28, 0.02, 4.67], "O55": [7.08, 1.38, 9.27], "O56": [8.34, 3.84, 8.29], "O57": [0.42, 8.8, 9.38], "O58": [2.75, 8.29, 7.01], "O59": [5.81, 6.65, 4.82], "O60": [7.5, 7.98, 0.84], "O61": [2.14, 7.01, 9.05], "O62": [5.12, 9.2, 0.94], "O63": [3.51, 5.03, 8.52], "O64": [10.42, 10.04, 2.75], "O65": [9.94, 6.57, 8.54], "O66": [9.82, 9.12, 6.92], "O67": [4.95, 0.52, 3.34], "O68": [6.09, 3.87, 10.42], "O69": [1.66, 2.34, 9.08], "O70": [7.31, 1.98, 3.53], "O71": [0.91, 9.22, 5.05], "O72": [2.94, 0.48, 4.93], "O73": [4.86, 7.16, 7.43], "O74": [3.74, 2.58, 2.59], "O75": [8.69, 9.63, 9.24], "O76": [0.11, 0.85, 0.45], "O77": [2.98, 9.8, 9.56], "O78": [9.78, 1.43, 8.34], "O79": [6.72, 5.35, 7.24], "O80": [1.33, 0.03, 7.57], "O81": [6.75, 6.1, 2.45], "O82": [2.57, 10.19, 1.93], "O84": [3.2, 2.59, 7.11], "O85": [5.31, 9.19, 5.78], "O86": [3.44, 8.01, 4.0], "O87": [7.77, 7.84, 6.5], "O88": [7.91, -0.09, 1.76], "O90": [10.23, 3.88, 10.11], "O91": [0.06, 6.17, 0.72], "O92": [7.72, 5.56, 10.03], "O93": [5.0, 6.63, 10.24], "O94": [4.17, 10.62, 7.45], "O95": [2.9, 7.45, 1.06], "O96": [9.15, 5.59, 6.38], "O98": [4.82, 4.25, 5.19], "O99": [0.78, 4.31, 7.13], "O100": [7.44, 0.29, 7.0], "O101": [0.3, 6.93, 5.99], "O102": [9.07, 7.86, 3.29], "O104": [5.82, 3.18, 8.0], "O105": [4.0, 2.05, 9.58], "O106": [0.99, 3.86, 2.29], "O107": [5.91, 9.02, 8.86], "O108": [2.05, 3.64, 4.79], "Bi110": [9.33, 9.07, 0.79]}}, {"charge": "−1", "unpaired_electrons": 1, "carriers": "on or beside the defect", "lowest_of_the_charges_tried_at_fermi_levels": "above 4.46 eV", "formation_energy_in_r2scan_ev": 9.97, "correction_included_in_hse06_ev": -0.14, "bonds_of_the_added_Bi": "O at 2.20, O at 2.20, O at 2.30, O at 2.51 Å", "atoms_with_most_spin": [{"atom": "Bi110", "spin": 0.51}], "unpaired_electrons_tried_in_either_method": [1], "starts": {"HSE06": 1, "r²SCAN": 30}, "largest_force_ev_per_angstrom": 0.026, "relaxed_positions_of_atoms_that_moved_over_0.15_angstrom": {"Al2": [5.83, 8.1, 10.41], "Al4": [1.34, 0.22, 5.69], "Al5": [3.33, 9.18, 0.76], "Al6": [1.62, 3.0, 6.44], "Al7": [4.59, 8.89, 7.47], "Al8": [1.84, 7.65, 5.28], "Al9": [6.68, 4.58, 8.89], "Al10": [4.88, 3.11, 6.6], "Al13": [9.53, 7.24, 6.83], "Al14": [5.05, 8.15, 4.34], "Al16": [10.17, 10.06, 8.15], "Al17": [10.72, 5.2, 5.73], "Al18": [2.57, 7.03, 2.73], "Al19": [4.57, 10.82, 5.7], "Al20": [7.1, 10.17, 8.59], "Al21": [10.4, 4.44, 1.27], "Al22": [8.22, 9.4, 6.03], "Al25": [3.01, 3.51, 9.25], "Al27": [2.96, 1.03, 8.49], "Al28": [9.29, 5.15, 9.38], "Al29": [6.27, 6.79, 6.51], "Al30": [8.77, 0.7, 3.1], "Al32": [3.16, 6.44, 7.47], "Al33": [6.03, 10.21, 2.12], "Al34": [0.87, 0.42, 1.99], "Al35": [1.89, 8.92, 8.44], "Al36": [7.96, 4.37, 6.41], "Al37": [0.33, 7.09, 9.72], "Al38": [7.26, 1.43, 5.32], "Al39": [3.17, 0.96, 3.19], "Al40": [8.66, 3.54, 3.58], "Al41": [7.53, 7.72, 2.61], "Al42": [0.06, 2.12, 9.69], "Al43": [-0.2, 8.45, 3.78], "O44": [5.54, 1.76, 5.66], "O45": [1.48, 1.49, 3.17], "O46": [6.17, 8.7, 3.18], "O47": [5.84, 1.38, 1.18], "O48": [0.6, 1.79, 5.65], "O50": [1.02, 7.21, 3.46], "O53": [7.55, 4.45, 4.67], "O55": [7.08, 1.32, 9.22], "O56": [8.38, 3.91, 8.34], "O57": [0.35, 8.82, 9.29], "O58": [2.73, 8.28, 7.01], "O60": [7.47, 8.07, 0.82], "O61": [2.07, 7.02, 9.06], "O62": [5.06, 9.24, 0.92], "O63": [3.48, 5.05, 8.53], "O64": [10.38, 10.03, 2.73], "O65": [9.88, 6.59, 8.47], "O66": [9.81, 9.09, 6.71], "O67": [4.96, 0.56, 3.38], "O68": [6.14, 3.85, 10.44], "O69": [1.66, 2.33, 9.0], "O71": [0.94, 9.2, 4.98], "O72": [2.94, 0.49, 4.94], "O73": [4.82, 7.14, 7.43], "O74": [3.73, 2.59, 2.6], "O75": [8.62, 9.44, 8.91], "O76": [0.31, 0.84, 0.45], "O77": [2.91, 9.82, 9.57], "O78": [9.76, 1.37, 8.35], "O79": [6.71, 5.34, 7.26], "O80": [1.28, 0.0, 7.51], "O81": [6.85, 6.14, 2.48], "O82": [2.59, 10.17, 1.99], "O83": [2.95, 4.42, 0.37], "O84": [3.22, 2.63, 7.13], "O85": [5.23, 9.17, 5.77], "O86": [3.36, 7.97, 4.0], "O87": [7.71, 7.8, 6.48], "O88": [7.76, -0.14, 1.98], "O90": [10.14, 3.68, 10.14], "O91": [-0.1, 5.88, 0.47], "O92": [7.71, 5.59, 10.07], "O93": [4.94, 6.67, 10.27], "O94": [4.14, 10.61, 7.46], "O95": [2.81, 7.45, 1.05], "O96": [9.14, 5.6, 6.31], "O98": [4.81, 4.25, 5.21], "O100": [7.28, 0.19, 6.85], "O101": [0.32, 6.9, 5.99], "O102": [8.95, 7.92, 3.59], "O104": [5.82, 3.19, 8.06], "O105": [3.99, 2.05, 9.59], "O106": [0.99, 3.83, 2.3], "O107": [5.83, 9.02, 8.84], "O108": [2.04, 3.63, 4.8], "Bi110": [9.27, 9.31, 0.59]}}]}